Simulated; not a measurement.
{"formula": "MoCo4Ni15", "space_group": "P4/mmm", "property": "relaxed structure and formation energy", "method": {"name": "r²SCAN", "program": "dft", "known_error": "On magnetic metals in our tests, it missed measured formation enthalpies by 0.08 eV per atom and volumes by 2% on average. Its competing phases and elements may have used any of our builds. Put on one zero, their energies agreed within 0.13 meV per atom in nine of ten, but about one magnetic run in fifty ended in another state."}, "notes": ["A learned potential took the relaxation's first steps, and DFT finished it. No distortion of lower symmetry was looked for, except any that an order of spins or orbitals brings, so the crystal may be unstable against one.", "The hull is built from a list of measured and predicted phases of these elements, in the same method. Most of those were relaxed by a learned potential and then loosely by DFT, which in a few left the potential's cell as it was.", "In our tests the cohesive energies of 22 transition metals missed by 0.4 eV per atom on average, and a compound carries its elements' errors in proportion.", "The states at the Fermi level are averaged over about 0.1 eV.", "A label such as Co1 counts that element's sites, in the structure's order.", "The formation energy is relative to bcc Mo, ferromagnetic fcc Co (lower in r²SCAN than its usual form) and ferromagnetic fcc Ni.", "Our list of phases has no other structure of this formula, so none was compared.", "r²SCAN puts the magnetic metals Cr, Fe and Co too low in energy beside many of their compounds, so one that has been made can seem unstable, most of all where that element is among its competing phases. In our tests, the formation energies of CoSb, Co₂P, Zr₂Co, HfCo₂, FeGe, FeSi and Cr₃Si lay about 0.1 to 0.2 eV per atom above measured ones, but those of Pt's alloys with Cr or Fe (CrPt₃, FePt, FePt₃ and Fe₃Pt) lay about as far below.", "r²SCAN can give a metal moments that are too large, or that the real one lacks, and can choose the wrong order."], "caution": "Some of these results are doubtful; see the notes after them.", "structure": {"cell": {"a": 3.516, "c": 17.566}, "sites": [["Mo", "1a", 0, 0, 0], ["Co", "2g", 0, 0, 0.2056], ["Co", "2g", 0, 0, 0.4012], ["Ni", "1c", 0.5, 0.5, 0], ["Ni", "2e", 0, 0.5, 0.5], ["Ni", "2h", 0.5, 0.5, 0.2032], ["Ni", "2h", 0.5, 0.5, 0.4012], ["Ni", "4i", 0, 0.5, 0.1033], ["Ni", "4i", 0, 0.5, 0.303]], "relaxed_in": "r²SCAN", "before_relaxation": {"source": "a calculated one from the Alexandria database", "space_group": "P4/mmm", "cell": {"a": 3.555, "c": 17.607}, "sites": [["Mo", "1a", 0, 0, 0], ["Co", "2g", 0, 0, 0.2065], ["Co", "2g", 0, 0, 0.4018], ["Ni", "1c", 0.5, 0.5, 0], ["Ni", "2e", 0, 0.5, 0.5], ["Ni", "2h", 0.5, 0.5, 0.2038], ["Ni", "2h", 0.5, 0.5, 0.4015], ["Ni", "4i", 0, 0.5, 0.1036], ["Ni", "4i", 0, 0.5, 0.3029]]}}, "values": {"formation_energy_eV_per_atom": 0.024, "energy_above_hull_meV_per_atom": 45, "cohesive_energy_eV_per_atom": 4.69, "band_gap_eV": 0.0, "states_at_fermi_level_per_eV_per_atom": 1.13, "unenhanced_sommerfeld_coefficient_mJ_per_K2_per_mol_of_atoms": 2.66, "density_g_per_cm3": 9.27, "volume_Å3_per_atom": 10.86, "magnetic_order": "antiferromagnetic", "kind_of_order_is_decided_in_this_method": false, "net_moment_μB_per_formula_unit": 0.0, "dimensions_of_bonding": 3, "is_polar": false, "nearest_neighbours_Å": {"Co–Ni": 2.45, "Ni–Ni": 2.46, "Mo–Ni": 2.49}, "neighbours": {"Mo": "12 Ni (4 at 2.49 and 8 at 2.53 Å) [cuboctahedron]", "Co1 and Co2": "12 Ni at 2.45 to 2.51 Å [cuboctahedron]", "Ni1": "4 Mo at 2.49 Å and 8 Ni at 2.53 Å [cuboctahedron]", "Ni2, Ni3 and Ni4": "8 Ni at 2.46 to 2.49 Å and 4 Co at 2.47 to 2.49 Å [cuboctahedron]", "Ni5": "8 Ni (2 at 2.48, 4 at 2.49 and 2 at 2.53 Å), 2 Co at 2.51 Å and 2 Mo at 2.53 Å [cuboctahedron]", "Ni6": "4 Co (2 at 2.45 and 2 at 2.46 Å) and 8 Ni (2 at 2.46, 2 at 2.48 and 4 at 2.49 Å) [cuboctahedron]"}, "shortest_distances_of_other_pairs_Å": {"Co–Co": 3.44, "Mo–Mo": 3.52, "Mo–Co": 3.61}, "lowest_mixture_of_other_formulas": [{"formula": "CoNi8", "space_group": "I4/mmm", "share_of_atoms": 0.514, "formation_energy_eV_per_atom": -0.007, "structure_is_from": "Alexandria"}, {"formula": "CoNi", "space_group": "Pmma", "share_of_atoms": 0.286, "formation_energy_eV_per_atom": -0.024, "structure_is_from": "our own calculations"}, {"formula": "MoNi3", "space_group": "Pmmn", "share_of_atoms": 0.2, "formation_energy_eV_per_atom": -0.054, "structure_is_from": "the Materials Project"}], "energy_above_that_mixture_meV_per_atom": 45}, "notes_on_the_results": {"notes": ["The magnetic order is undecided, since the lowest states are too close to rank with confidence."]}, "run_times": {"relaxation_and_ground_state": ["The learned potential PET-OMat, first guess at the structure, which DFT may not use (20 atoms): 11 s on 4 vCPUs (AMD EPYC).", "r²SCAN single point, 30 runs (20 atoms): from 18 s (144 k-points, light settings) to 2.0 min (144 k-points, spin-polarised, light settings) on 4 vCPUs (Intel Xeon), summing to 34 min.", "r²SCAN single point, 27 runs (spin-polarised): from 21 s (20 atoms, 196 k-points, light settings) to 5.1 min (40 atoms, 484 k-points) on 16 vCPUs (Intel Xeon), summing to 38 min.", "r²SCAN relaxation, 2 runs (spin-polarised, 4 steps): 45 s (20 atoms, 256 k-points) and 2.7 min (40 atoms, 128 k-points) on 16 vCPUs (Intel Xeon).", "r²SCAN single point (40 atoms, 72 k-points, spin-polarised, light settings): 52 min on 32 vCPUs (Intel Xeon).", "r²SCAN single point (20 atoms, 144 k-points, spin-polarised, light settings): 3.4 min on 4 vCPUs (Intel Xeon).", "r²SCAN single point (40 atoms, 72 k-points, spin-polarised, light settings): 3.0 min on 16 vCPUs (Intel Xeon).", "r²SCAN single point with band energies (40 atoms, 484 k-points, bands at 92 k-points, spin-polarised): 4.7 min on 16 vCPUs (Intel Xeon).", "Together these used 44 vCPU-hours."]}}